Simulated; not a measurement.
{"formula": "GdCBr", "space_group": "C2/m", "property": "magnetic ordering temperature, exchange couplings and magnons", "method": {"name": "r²SCAN linear response, with a classical Monte Carlo", "program": "The DFT code and UppASD 6.0.2"}, "notes": ["The spins are turned slightly, with all the electrons free to relax, and the energy is mapped on E = −Σ J e·e over pairs of unit vectors, so a positive J favours parallel spins.", "The Curie–Weiss temperature is much rougher than an ordering temperature, and can have the wrong sign where couplings compete.", "A coupling's neighbours are the number of such pairs that an atom of its first site has, on average.", "The remaining notes are on the crystal's structure and ground state.", "Without a U, r²SCAN+rVV10 can turn an insulating oxide or halide with moments into a metal."], "caution": "Some of these results are doubtful; see the notes after them.", "values": {"neel_temperature_K": 62, "mean_field_temperature_K": 93, "curie_weiss_temperature_K": -25, "model_keeps_the_order": true, "magnon_bandwidth_meV": null, "mean_spins_with_what_they_induce_μB": {"Gd": 7.05}, "chief_couplings": [{"pair": "Gd–Gd", "distance_Å": 3.45, "neighbours": 1, "spins": "opposed", "J_meV": 4.19}, {"pair": "Gd–Gd", "distance_Å": 3.83, "neighbours": 2, "spins": "parallel", "J_meV": 2.91}, {"pair": "Gd–Gd", "distance_Å": 3.92, "neighbours": 2, "spins": "parallel", "J_meV": -0.55}, {"pair": "Gd–Gd", "distance_Å": 4.0, "neighbours": 4, "spins": "opposed", "J_meV": -2.36}, {"pair": "Gd–Gd", "distance_Å": 5.15, "neighbours": 2, "spins": "opposed", "J_meV": -0.72}, {"pair": "Gd–Gd", "distance_Å": 6.02, "neighbours": 1, "spins": "opposed", "J_meV": -3.99}, {"pair": "Gd–Gd", "distance_Å": 9.44, "neighbours": 2, "spins": "parallel", "J_meV": 0.77}, {"pair": "Gd–Gd", "distance_Å": 10.17, "neighbours": 2, "spins": "parallel", "J_meV": -0.36}, {"pair": "Gd–Gd", "distance_Å": 10.17, "neighbours": 4, "spins": "parallel", "J_meV": 0.0}]}, "measured": ["Measured: Curie-Weiss temperature -37 K (magnetic susceptibility).", "Measured: Néel temperature 30 K (magnetic susceptibility).", "Measured: Néel temperature 35 K (approximate)."], "structure": {"cell": {"a": 7.034, "b": 3.83, "c": 9.974, "beta": 99.9}, "sites": [["Gd", "4i", 0.0906, 0, 0.35], ["C", "4i", 0.4124, 0, 0.4626], ["Br", "4i", 0.2978, 0, 0.8412]], "relaxed_in": "r²SCAN+rVV10", "starting_structure": "a calculated one from the Materials Project"}, "ground_state": {"method": "r²SCAN+rVV10", "program": "dft", "energy_above_hull_meV_per_atom": 0, "magnetic_order": "antiferromagnetic"}, "notes_on_the_results": {"notes": ["An oxide or a halide without a gap is often a false metal, whose couplings can be far from the real crystal's.", "In this calculation it is a metal.", "All of one atom's couplings add up to: Gd +23.6 meV. In such a sum each counts as positive where it favours this order. The model fades them out between 12 and 24 Å, and each sum is of the faded ones, though the chief couplings are given whole. Couplings that aren't listed change these sums markedly. In the model, parallel spins lie 15 meV per spin above this order, with the structure held.", "Cooled in UppASD, the model ends in a spiral or canted state, 0.21 meV per spin below this order. That gain is only 1.7% of the cooled state's energy. In that state the Gd–Gd pairs at 10.20 Å that are opposed in this order have a mean cosine of −0.50, and the Gd–Gd pairs at 13.86 Å that are opposed in this order have a mean cosine of −0.10. That is so near to this order that it counts as the same. But the DFT code, with all the couplings that its k-mesh gives and none faded out, warned that the order is unstable. So it is doubtful that the order holds, though the model keeps it.", "In one direction its order has next to no stiffness, since its layers or chains are hardly coupled or since couplings cancel, and a lone layer or chain of such spins never quite orders. So the Monte Carlo's figure is only an estimate: the temperature at which the order spreads across the finite sample that was simulated, or across one of its layers. Whether and where the real crystal orders would depend on its anisotropy and on quantum fluctuations, which are left out. Couplings that oppose this order cancel 41% of those that favour it. The Monte Carlo's figure is sensitive to errors in that share.", "Since this order isn't stable in the model, it has no magnons.", "The response is on a k-mesh of 405 points, with a smearing of 0.1 eV.", "A metal's distant couplings converge slowly. In our test on 142 metals of up to 16 atoms, by the force theorem, a k-mesh 1.5 times as fine, with the couplings faded out by 36 Å, changed the mean-field temperature by a median 1%. It changed those stiffnesses and magnon speeds that we would give as values by a median 3%, and one in ten by over 14%, and it reversed the order's stability against small turns in 9 of the metals.", "The remaining notes are on the crystal's structure and ground state.", "r²SCAN+rVV10 can choose the wrong magnetic order in a metal."]}, "run_times": {"this_property": ["r²SCAN single point (12 atoms, 60 k-points, spin-polarised, light settings): 14 s on 4 vCPUs (AMD EPYC).", "r²SCAN single point with exchange couplings (12 atoms, 405 k-points, spin-polarised): 17 min on 16 vCPUs (Intel Xeon).", "UppASD, classical Heisenberg Monte Carlo temperature scan with the model's ground state (4 spins and 1,762 couplings per cell, supercells of some thousands of spins): 31 min on 2 vCPUs (AMD EPYC).", "Together these used 5.7 vCPU-hours."]}}